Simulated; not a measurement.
{"formula": "NbS4", "space_group": "C2/c", "property": "electric field gradients and quadrupole couplings", "method": {"name": "r²SCAN+rVV10", "program": "dft", "known_error": "In our tests on 74 crystals, 83 quadrupole couplings of various elements lay typically 10% from the measured ones, and within 25% four times in five, though small ones can be far off."}, "notes": ["The gradients are for atoms at rest. Vzz is the tensor's principal value of largest size. A coupling is the size of eQVzz/h, for the isotope's tabulated quadrupole moment Q (Stone, IAEA, INDC(NDS)-0833, 2021). A site's number counts its element's sites in the structure's order."], "caution": "The crystal's structure or ground state is in some doubt; see the notes after the results.", "values": {"sites": {"Nb": {"Vzz_1e21_V_per_m2": -3.69, "asymmetry": 0.43, "Vzz_axis": "at 53° to its shortest bond (to S)", "isotope": "93Nb", "quadrupole_coupling_size_MHz": 28.6, "highest_NQR_line_MHz": 4.69}, "S1": {"Vzz_1e21_V_per_m2": 21.1, "asymmetry": 0.13, "isotope": "33S", "quadrupole_coupling_size_MHz": 35.4, "highest_NQR_line_MHz": 17.7}, "S2": {"Vzz_1e21_V_per_m2": 21.4, "asymmetry": 0.14, "isotope": "33S", "quadrupole_coupling_size_MHz": 35.9, "highest_NQR_line_MHz": 18.0}, "S3": {"Vzz_1e21_V_per_m2": 21.4, "asymmetry": 0.12, "isotope": "33S", "quadrupole_coupling_size_MHz": 36.0, "highest_NQR_line_MHz": 18.0}, "S4": {"Vzz_1e21_V_per_m2": 20.5, "asymmetry": 0.0, "isotope": "33S", "quadrupole_coupling_size_MHz": 34.4, "highest_NQR_line_MHz": 17.2}}}, "structure": {"cell": {"a": 13.258, "b": 10.489, "c": 7.012, "beta": 112.76}, "sites": [["Nb", "8f", 0.133, 0.2516, 0.3828], ["S", "8f", 0.0114, 0.1539, 0.0191], ["S", "8f", 0.0301, 0.3488, 0.0362], ["S", "8f", 0.2264, 0.3098, 0.7564], ["S", "8f", 0.2474, 0.4407, 0.5559]], "relaxed_in": "r²SCAN+rVV10", "starting_structure": "a guess, made by putting other elements into another crystal's structure, and relaxing or resizing it with learned potentials"}, "ground_state": {"method": "r²SCAN+rVV10", "program": "dft", "energy_above_hull_meV_per_atom": 16, "magnetic_order": "none"}, "notes_on_the_results": {"notes": ["By Löwdin's projections, Nb's d orbitals hold 4.08 electrons, and dxy + dx²−y² − (dxz + dyz)/2 − dz² is −0.28, with z along the axis of Vzz. These counts move charge from anions to cations, so they compare only between sites with like neighbours, and to about 0.03 electron. A positive imbalance makes Vzz more positive, but uneven p orbitals, which aren't counted, often outweigh it.", "The remaining notes are on the crystal's structure and ground state.", "Learned potentials relaxed some other structures of this formula and put them higher, and DFT didn't calculate them, so one may still be lower.", "At its size, the gap in r²SCAN+rVV10 is typically 20 to 40% too narrow, by our tests, and can be under half the real one."]}, "run_times": {"this_property": ["r²SCAN+rVV10 single point with electric field gradients (20 atoms, 96 k-points): 21 s on 16 vCPUs (Intel Xeon).", "r²SCAN+rVV10 single point (20 atoms, 96 k-points): 10 s on 16 vCPUs (AMD EPYC).", "Together these used 8.3 vCPU-minutes."]}}